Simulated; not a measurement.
{"formula": "MnAlW2O8", "space_group": "Pc", "property": "band gap and magnetic moments under pressure", "method": {"name": "r²SCAN+U (U = 1.7 eV on Mn and 3 eV on W), from cells of slightly less and more volume with the shape and atoms relaxed, at 0 K", "program": "dft", "known_error": "In our tests of r²SCAN on nine mostly stiff crystals without moments, the gap's dE/d ln V was on average 1.0 eV from the measured one and its dE/dP 7 meV per GPa, though a soft crystal's error per GPa can be many times that, and those tests say nothing of a magnet's slopes."}, "notes": ["The slopes leave out spin–orbit coupling, which can change them.", "The remaining notes are on the crystal's structure and ground state.", "The gap in r²SCAN+U may be too narrow, but a U on Mo or W can also open a gap in a crystal that is really a metal.", "The magnetic orders were compared without spin–orbit coupling, which is strong on W, and can change which is lowest.", "r²SCAN+U can choose the wrong magnetic order, or give one to a crystal that really has none."], "caution": "Some of these results are doubtful; see the notes after them.", "values": {"gap_slope_with_pressure_meV_per_GPa": null, "gap_slope_with_log_volume_eV": null, "least_direct_gap_slope_with_log_volume_eV": null, "log_moment_slope_with_log_volume": 0.16, "hydrostatic_bulk_modulus_GPa": 185}, "structure": {"cell": {"a": 5.025, "b": 5.576, "c": 10.366, "beta": 117.93}, "sites": [["Mn", "2a", 0, 0.154, 0], ["Al", "2a", 0.4984, 0.1654, 0.5011], ["W", "2a", 0.2422, 0.3247, 0.7468], ["W", "2a", 0.7425, 0.3337, 0.2504], ["O", "2a", 0.18, 0.3817, 0.3576], ["O", "2a", 0.2572, 0.1042, 0.8785], ["O", "2a", 0.2841, 0.1396, 0.6025], ["O", "2a", 0.325, 0.39, 0.1391], ["O", "2a", 0.6905, 0.3798, 0.8511], ["O", "2a", 0.7023, 0.1459, 0.3844], ["O", "2a", 0.7521, 0.1069, 0.1235], ["O", "2a", 0.7977, 0.3865, 0.6263]], "relaxed_in": "r²SCAN+U (U = 1.7 eV on Mn and 3 eV on W)", "starting_structure": "a calculated one from the Materials Project"}, "ground_state": {"method": "r²SCAN+U", "program": "dft", "energy_above_hull_meV_per_atom": 66, "band_gap_eV": 1.61, "band_gap_with_spin_orbit_eV": 1.49, "magnetic_order": "antiferromagnetic"}, "notes_on_the_results": {"notes": ["With 2% less and more volume (steps of 0.02 in ln V), and the shape and atoms relaxed, in the same magnetic order, the pressure changes by +3.88 and −3.51 GPa, which is a bulk modulus of 185 GPa. Each 1% of volume changes a by 0.29%, b by 0.32% and c by 0.32%, and the angles too.", "The r²SCAN+U gap changes by −111 meV when squeezed and by +28 meV when stretched. Those make no single slope. The squeezed side alone gives a dE/d ln V of 5.57 eV and the stretched side 1.40, and neither counts as a result.", "The least direct gap changes by −20 meV when squeezed and by +29 meV when stretched. Those make no single slope. The squeezed side alone gives a dE/d ln V of 1.02 eV and the stretched side 1.43, and neither counts as a result.", "The integral of the spin density's size, which is 0.49 μB per atom, changes by −0.31% when squeezed and by +0.31% when stretched, so d ln m/d ln V is 0.16.", "The remaining notes are on the crystal's structure and ground state.", "The ground state's band edges weren't searched for again with spin–orbit coupling, so its gap with that may be too wide."]}, "run_times": {"this_property": ["r²SCAN+U relaxation in a fixed cell, 7 runs (48 atoms, 105 k-points, spin-polarised): from 2.9 min (5 steps) to 5.8 min (9 steps) on 16 vCPUs (AMD EPYC), summing to 32 min.", "r²SCAN+U single point with band energies, 3 runs (48 atoms, 105 k-points, spin-polarised): from 64 s (bands at 46 k-points) to 2.5 min (bands at 72 k-points) on 16 vCPUs (AMD EPYC), summing to 5.7 min.", "Together these used 10 vCPU-hours."]}}